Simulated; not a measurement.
{"formula": "Mg2TeS", "space_group": "P3m1", "property": "point defect", "of": {"defect": "Mn on Mg's site", "site": ["Mg", "1b", "1/3", "2/3", 0.4371]}, "method": {"name": "HSE06 supercell at one k-point, with the atoms held where r²SCAN+rVV10 left them after a search in PBEsol, and corrected for its size", "program": "VASP 6.6.1, with our DFT code for the band gap and the permittivities, and pydefect 0.10.1 for the correction", "known_error": "Twelve levels of V to Ni in five semiconductors, none an oxide or halide, lay 0.2 eV too near the valence band on average and up to 0.75."}, "notes": ["Charges from +3 to −1 were calculated, in a supercell of 48 atoms whose images lie 11.0 Å apart. There, at one mean-value k-point, away from Γ, VASP relaxed 30 defect structures with PBEsol, and then, with r²SCAN+rVV10, the best at each charge that the defect held. A relaxation stops, often at its first step in the second functional, once it is predicted to gain under 4 meV more in the first or 8 meV in the second, and that gain is counted. One that runs out of steps may have up to 50 meV left. The size correction (after Kumagai and Oba) uses a static permittivity of 7.0 to 7.7 by axis. Of two sites it is on the one that is lowest at a charge of +3, by 1.61 eV in PBEsol. Its other charges were started only there, and on another site its levels may differ.", "Where Mn has a partly filled d or f shell, its levels are less sure, since its structures and spins come from semilocal functionals, and a hybrid too can misplace such a shell.", "Only the nearest neighbours are listed, so longer bonds may be left out.", "The remaining notes are on the crystal's structure and ground state.", "The gap in r²SCAN+rVV10 is typically 20 to 30% too narrow, by our tests.", "With spin–orbit coupling a gap in r²SCAN+rVV10 is usually too narrow, so it needn't be nearer the real one than the gap without."], "caution": "The crystal's structure or ground state is in some doubt; see the notes after the results.", "values": {"host_band_gap_eV": 2.4, "stable_charges": [0], "transition_levels": []}, "structure": {"cell": {"a": 4.275, "c": 6.96}, "sites": [["Mg", "1a", 0, 0, 0], ["Mg", "1b", "1/3", "2/3", 0.4371], ["Te", "1a", 0, 0, 0.5984], ["S", "1b", "1/3", "2/3", 0.0867]], "relaxed_in": "r²SCAN+rVV10", "starting_structure": "a calculated one from the Open Quantum Materials Database"}, "ground_state": {"method": "r²SCAN+rVV10", "program": "our DFT code", "energy_above_hull_meV_per_atom": 91, "magnetic_order": "none"}, "notes_on_the_results": {"notes": ["VASP then ran HSE06 on three of the defect's structures and on the perfect cell, with the atoms held. Those are the states that were stable in r²SCAN or might become so, with any other spin that lay lowest in PBEsol but that neither of the two could hold, and the hybrid hasn't tested any other charge. The valence-band top is the perfect cell's highest level, moved by r²SCAN's step from its k-point to the true top, and the gap of 2.4 eV is HSE06's by our DFT code. These values leave out spin–orbit coupling, which narrows the ground state's gap by 0.27 eV.", "The defect is neutral at every Fermi level, with no level found in the gap. No positive state was found to be stable in the gap (though the crossing (+1/0) lies only 0.04 eV inside the valence band). No negative state was found to be stable in the gap.", "Counting from the valence-band top, the study from r²SCAN+rVV10's energies, in the same gap, has (+1/0) at 0.20 eV.", "At a charge of 0, with five unpaired electrons and 99% of the atoms' spin on one Mn, it has 1 S at 2.40 Å and 3 Te at 2.72 Å, where Mg had 1 S at 2.44 Å and 3 Te at 2.71 Å.", "In HSE06 some of the charge is in a band at a charge of +3, so that state is left out.", "The remaining notes are on the crystal's structure and ground state.", "Another structure of this formula, one from Alexandria in space group I-42d, lies 35 meV per atom below the crystal."]}, "run_times": {"this_property": ["Our DFT code, r²SCAN single point, 2 runs (4 atoms): 9 s (108 k-points) and 10 s (450 k-points) on 4 vCPUs (AMD EPYC).", "Our DFT code, r²SCAN single point with band energies, 2 runs (4 atoms, 108 k-points): 6 s (bands at 3 k-points) and 11 s (bands at 69 k-points) on 4 vCPUs (AMD EPYC).", "Our DFT code, HSE06 single point (4 atoms, 108 k-points): 23 s on 16 vCPUs (Intel Xeon).", "Our DFT code, r²SCAN single point with band energies (4 atoms, 240 k-points, bands at 4 k-points): 4 s on 4 vCPUs (Intel Xeon).", "Our DFT code, r²SCAN DFPT Γ-point phonons, permittivity and Born charges with their ground state (4 atoms, 196 k-points, further k-points of its own for the field's response): 49 s on 4 vCPUs (Intel Xeon).", "pydefect, finite-size charge corrections, 32 runs: 1 to 3 s each on 4 vCPUs (AMD EPYC), summing to 69 s.", "Its runs, timed or not, include those on the perfect crystal, and the semilocal search for the defect's structures."]}}